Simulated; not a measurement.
{"material": "amorphous SiO₂/largely crystalline HfO₂ with an oxide layer of 75% Yb and 25% Ti", "family": "dipole layers between amorphous silica and largely crystalline hafnia", "design": {"dopant": "Ti", "codopant": "Yb", "share": 75}, "added_cations_1e14_per_cm2": {"Ti": 1.81, "Yb": 5.44}, "method": "Learned potentials made this structure. NEP89 quenched the two films, and PET-MAD relaxed them, and then, with every mass set to 25 u, melted the middle of the stack at 5000 K, held it at 3200 K for 4.5 ps, cooled it to 1400 K in 9 ps and then to 100 K, and relaxed it. r²SCAN in VASP at 420 eV (PAW, Γ point, dipole correction) then relaxed it for up to 12 steps, towards 0.12 eV/Å. Atoms tagged 0 stayed where the potentials put them, and those tagged 2 moved as one body. A threshold shift is the vacuum step of a blank, which is the same stack with a layer of HfO₂, less this stack's. The learned potential is poor for open 4f shells, so it melted Lu in place of Yb, and only the DFT relaxation tells the two apart. There Yb is trivalent, with its 4f electrons held in the core, so their levels are left out of the gap. Our DFT code has no PAW file of Eu, Gd or Yb with 4f in the core, so VASP calculated these cells. The undoped ones are our DFT code's.", "check_against_measurements": "This method missed its check: for six elements, differences between mean shifts were 0.32 V off, where 0.25 was allowed and predicting no change gives 0.44. That supports a large change's direction, and not its size. The other quantities are unchecked. Measured with Ti alone, in other stacks: about +0.25 V for 1 nm of its oxide (Maeng et al., Applied Physics Letters 96, 082905, 2010). No measured shift was compared for Yb.", "limits": "There is no silicon channel, gate metal or fixed charge, and the layer was put at the interface by hand. The potentials have no explicit long-range electrostatics. PET-MAD's energies favour large dipoles more than r²SCAN's do, so it probably exaggerates differences between layers. The slab's free faces can set its gap. The melt's height is fixed by an assumed volume for each oxide, which the added thickness mostly repeats.", "note": "This is one small glass. Its step scatters from glass to glass by 0.6 to 1.2 V, depending on the layer, so only the mean of many is a prediction. A state's shares are of its weight inside VASP's PAW spheres, and another division would give other shares.", "zero_of_the_shifts": "The blank only adds HfO₂ to HfO₂, which should shift nothing, yet its vacuum step lies 0.26 ± 0.05 V from that of the stack with no layer, for an unknown cause. So the zero of these shifts is unsure by about that much, and those from the blank were mostly more negative than the measured ones. This layer's mean shift is negative from the blank and positive from the stack with no layer, so the calculation doesn't show which way it moves a threshold.", "threshold_shift_of_all_cells_V": {"mean": -0.137, "standard_error": 0.068, "cells": 126, "mean_from_the_stack_with_no_layer": 0.123}, "r2SCAN": {"vacuum_step_hafnia_less_silica_eV": -0.896, "slab_gap_eV": 2.669, "highest_filled_state_shares": {"Si": 0.0, "O": 0.92, "Hf": 0.08, "Yb": 0.0, "Ti": 0.0}, "lowest_empty_state_shares": {"Si": 0.01, "O": 0.09, "Hf": 0.02, "Yb": 0.02, "Ti": 0.86}, "threshold_shift_V": -1.196, "largest_force_left_eV_per_angstrom": 0.367, "dopants": {"Ti": {"effective_coordination_number": 4.75, "oxygen_bond_angstrom": 1.901, "share_of_its_oxygens_on_Si": 0.22, "share_of_its_oxygens_on_Hf": 0.78}, "Yb": {"effective_coordination_number": 4.83, "oxygen_bond_angstrom": 2.164, "share_of_its_oxygens_on_Si": 0.38, "share_of_its_oxygens_on_Hf": 0.62}}, "Si_O_Si_bridges": 45, "oxygens_on_one_Si": 7, "O_O_bonds": 0}, "structure_from_the_learned_potentials": {"cell_angstrom": [10.5, 10.5, 29.0], "elements": "Si O Si Si Si O O O O Si O O Si O O O O O Si O O Si O O Si Si O Si O Si O O O O Si O O Si O Si O O O Si Si O Si Si Si O Si O O O Si O O O O O O O O Si O O O O O Si O O O Hf Hf Hf Hf Hf Hf O Hf O Hf O O O O O Hf Hf O O O O Hf O O O Hf O O O O O Hf O O O O Hf Hf Hf Hf O O O O O O O O Hf O Hf O O O Hf O O O O Hf O O O O Hf O Hf O O Hf O O O O O O O Yb O O Yb Yb Yb O Ti O Yb Ti O Yb O O", "tags": "111101100011101111100011001001100010010001111001001111000110010000110111121221211111212122211222211112121211212212112211112112211122112222221222111111111111111111111", "positions_angstrom": [[9.554, 7.975, 11.882], [9.348, 9.485, 12.53], [6.774, 7.034, 12.019], [2.246, 7.155, 9.504], [8.864, 7.868, 6.395], [10.42, 2.05, 12.134], [1.518, 6.052, 10.463], [5.533, 2.681, 6.732], [7.373, 4.471, 6.092], [2.384, 2.802, 8.948], [4.224, 9.111, 12.524], [9.292, 3.83, 10.371], [4.827, 4.883, 11.638], [10.433, 10.126, 8.623], [6.202, 5.549, 12.23], [9.138, 1.345, 9.873], [9.333, 8.033, 10.274], [3.438, 1.931, 9.754], [8.042, 7.42, 9.478], [9.747, 3.645, 5.444], [7.304, 3.575, 8.537], [9.928, 2.061, 5.824], [3.565, 5.832, 11.896], [0.44, 7.365, 12.38], [4.35, 5.27, 8.852], [6.373, 3.944, 7.243], [2.497, 8.061, 10.965], [0.784, 9.171, 7.611], [3.167, 4.187, 8.733], [2.042, 6.666, 12.0], [2.303, 6.755, 13.632], [6.188, 0.344, 5.714], [8.029, 0.079, 7.559], [1.421, 7.861, 8.297], [10.139, 2.45, 10.627], [2.064, 2.247, 7.485], [4.922, 0.519, 8.066], [5.474, 2.028, 12.3], [10.311, 8.581, 6.474], [8.949, 4.845, 6.225], [3.718, 6.763, 8.932], [9.621, 5.981, 14.962], [8.331, 7.062, 12.522], [8.556, 4.449, 9.1], [4.559, 0.81, 9.645], [1.906, 10.106, 6.928], [2.13, 1.106, 6.351], [8.234, 9.992, 13.647], [5.07, 1.144, 6.566], [5.334, 5.141, 7.584], [5.479, 9.298, 13.488], [0.353, 2.761, 17.113], [5.608, 1.272, 10.819], [7.962, 5.84, 9.637], [7.746, 10.481, 5.953], [3.649, 1.097, 5.768], [9.071, 6.394, 5.72], [5.244, 4.867, 10.093], [4.561, 1.119, 13.358], [9.815, 1.931, 7.453], [0.899, 1.515, 5.353], [6.815, 2.474, 13.024], [9.45, 4.824, 7.782], [9.256, 0.728, 8.392], [8.181, 7.773, 7.88], [7.981, 8.925, 5.514], [2.418, 7.384, 16.222], [0.354, 9.514, 15.057], [8.751, 1.072, 5.236], [3.082, 9.551, 11.491], [6.765, 7.781, 10.547], [1.022, 2.761, 9.799], [1.616, 8.994, 20.174], [7.044, 9.257, 23.335], [5.348, 8.961, 17.548], [8.794, 6.673, 22.236], [5.291, 1.422, 22.233], [2.657, 6.517, 18.118], [5.292, 6.671, 22.237], [8.031, 8.849, 14.81], [8.903, 2.266, 18.058], [8.916, 0.671, 14.489], [9.283, 9.715, 16.279], [7.044, 1.31, 18.18], [1.791, 0.052, 23.704], [9.275, 4.018, 18.811], [0.047, 5.265, 21.756], [1.784, 6.435, 20.054], [0.043, 9.26, 23.336], [1.792, 6.672, 22.24], [0.039, 0.014, 21.751], [1.82, 1.117, 20.175], [7.861, 5.926, 17.144], [3.54, 0.009, 21.749], [0.043, 4.008, 23.337], [7.044, 2.535, 21.945], [1.79, 2.858, 23.761], [3.646, 8.278, 18.469], [8.282, 7.444, 18.55], [5.01, 9.592, 15.012], [6.068, 5.184, 15.143], [8.794, 8.109, 23.762], [6.068, 3.656, 17.796], [5.292, 0.05, 23.706], [7.358, 10.37, 19.601], [0.044, 7.79, 21.945], [3.408, 2.784, 18.052], [5.179, 2.172, 15.815], [8.79, 0.051, 23.71], [3.547, 3.698, 19.967], [8.794, 1.422, 22.235], [3.543, 9.258, 23.334], [0.218, 10.284, 19.664], [1.792, 8.112, 23.764], [5.408, 9.831, 19.512], [9.785, 0.426, 17.78], [7.044, 0.008, 21.75], [3.542, 7.784, 21.948], [6.285, 7.21, 18.785], [9.076, 6.444, 20.044], [7.392, 9.306, 17.642], [5.715, 5.605, 17.576], [0.042, 2.542, 21.942], [1.954, 1.694, 17.24], [9.66, 7.958, 17.029], [7.044, 7.784, 21.946], [8.79, 5.3, 23.707], [3.176, 9.991, 19.626], [8.89, 1.265, 20.067], [0.799, 5.684, 17.786], [5.293, 2.858, 23.76], [3.539, 5.257, 21.754], [0.239, 5.132, 19.715], [5.597, 7.394, 16.279], [7.04, 5.258, 21.752], [3.542, 2.535, 21.946], [5.29, 5.299, 23.71], [3.541, 4.006, 23.337], [8.794, 2.859, 23.763], [1.79, 1.424, 22.232], [4.972, 2.057, 19.918], [5.293, 8.109, 23.76], [7.043, 4.006, 23.335], [1.792, 5.301, 23.716], [8.41, 3.048, 16.274], [3.812, 9.955, 10.117], [4.559, 3.4, 12.168], [1.645, 3.723, 19.944], [4.242, 5.373, 19.139], [6.024, 7.716, 13.358], [0.732, 7.427, 15.003], [1.918, 10.337, 12.185], [8.919, 9.109, 19.731], [7.597, 6.731, 15.121], [0.616, 0.688, 13.567], [9.743, 4.742, 16.663], [1.774, 10.437, 18.089], [4.185, 0.858, 15.172], [2.348, 1.257, 15.268], [4.028, 6.522, 15.032], [5.289, 2.063, 18.03], [4.364, 0.32, 17.249], [6.786, 3.219, 14.979], [6.771, 10.14, 12.961], [3.842, 5.407, 16.755]]}, "structure_after_r2SCAN": {"cell_angstrom": [10.5, 10.5, 29.0], "elements": "Si O Si Si Si O O O O Si O O Si O O O O O Si O O Si O O Si Si O Si O Si O O O O Si O O Si O Si O O O Si Si O Si Si Si O Si O O O Si O O O O O O O O Si O O O O O Si O O O Hf Hf Hf Hf Hf Hf O Hf O Hf O O O O O Hf Hf O O O O Hf O O O Hf O O O O O Hf O O O O Hf Hf Hf Hf O O O O O O O O Hf O Hf O O O Hf O O O O Hf O O O O Hf O Hf O O Hf O O O O O O O Yb O O Yb Yb Yb O Ti O Yb Ti O Yb O O", "tags": "111101100011101111100011001001100010010001111001001111000110010000110111121221211111212122211222211112121211212212112211112112211122112222221222111111111111111111111", "positions_angstrom": [[9.643, 7.849, 11.778], [9.541, 9.399, 12.28], [6.742, 7.178, 11.988], [2.253, 7.167, 9.478], [8.864, 7.868, 6.395], [10.554, 2.126, 12.105], [1.476, 6.084, 10.366], [5.533, 2.681, 6.732], [7.373, 4.471, 6.092], [2.384, 2.802, 8.948], [4.347, 9.097, 12.557], [9.299, 3.851, 10.37], [4.725, 4.811, 11.654], [10.433, 10.126, 8.623], [5.851, 5.848, 12.281], [9.153, 1.361, 9.873], [9.433, 7.858, 10.173], [3.423, 1.892, 9.754], [8.054, 7.388, 9.449], [9.747, 3.645, 5.444], [7.304, 3.575, 8.537], [9.928, 2.061, 5.824], [3.245, 5.393, 11.865], [0.489, 7.208, 12.315], [4.35, 5.27, 8.852], [6.373, 3.944, 7.243], [2.604, 8.018, 10.954], [0.784, 9.171, 7.611], [3.167, 4.187, 8.733], [2.042, 6.61, 11.951], [2.574, 7.017, 13.468], [6.188, 0.344, 5.714], [8.029, 0.079, 7.559], [1.421, 7.861, 8.297], [10.158, 2.476, 10.609], [2.064, 2.247, 7.485], [4.922, 0.519, 8.066], [5.749, 2.01, 12.169], [10.311, 8.581, 6.474], [8.949, 4.845, 6.225], [3.718, 6.763, 8.932], [10.132, 6.241, 14.694], [8.344, 6.983, 12.406], [8.549, 4.451, 9.101], [4.586, 0.81, 9.628], [1.906, 10.106, 6.928], [2.13, 1.106, 6.351], [8.551, 10.077, 13.389], [5.07, 1.144, 6.566], [5.334, 5.141, 7.584], [5.66, 9.701, 13.335], [0.903, 3.025, 16.912], [5.724, 1.315, 10.677], [7.872, 5.815, 9.615], [7.746, 10.481, 5.953], [3.649, 1.097, 5.768], [9.071, 6.394, 5.72], [5.213, 4.85, 10.125], [5.018, 0.914, 13.231], [9.815, 1.931, 7.453], [0.899, 1.515, 5.353], [7.131, 2.538, 12.721], [9.45, 4.824, 7.782], [9.256, 0.728, 8.392], [8.181, 7.773, 7.88], [7.981, 8.925, 5.514], [3.071, 7.791, 15.955], [0.754, 9.776, 14.815], [8.751, 1.072, 5.236], [3.211, 9.5, 11.492], [6.812, 7.859, 10.486], [1.008, 2.784, 9.747], [2.233, 9.286, 19.952], [7.626, 9.59, 22.886], [5.914, 9.091, 17.222], [9.376, 7.006, 21.787], [5.874, 1.754, 21.785], [3.25, 6.748, 17.72], [5.874, 7.004, 21.788], [8.418, 9.009, 14.621], [9.455, 2.529, 17.78], [9.239, 0.8, 14.202], [9.661, 10.005, 16.006], [7.612, 1.506, 17.781], [2.373, 0.385, 23.256], [9.847, 4.31, 18.465], [0.629, 5.598, 21.308], [2.352, 6.736, 19.614], [0.626, 9.593, 22.887], [2.374, 7.004, 21.792], [0.622, 0.347, 21.303], [2.406, 1.451, 19.599], [8.449, 6.154, 16.844], [4.123, 0.342, 21.301], [0.625, 4.341, 22.889], [7.626, 2.867, 21.497], [2.373, 3.191, 23.312], [4.244, 8.458, 18.19], [8.802, 7.672, 18.182], [5.385, 9.769, 14.966], [6.736, 5.265, 14.929], [9.376, 8.442, 23.314], [6.726, 3.895, 17.515], [5.874, 0.383, 23.257], [7.91, 10.61, 19.228], [0.626, 8.123, 21.497], [4.04, 3.039, 17.724], [5.75, 2.306, 15.575], [9.373, 0.384, 23.261], [4.148, 3.992, 19.577], [9.376, 1.755, 21.786], [4.125, 9.59, 22.885], [0.777, 10.398, 19.279], [2.375, 8.444, 23.315], [5.992, 10.028, 19.177], [10.336, 0.704, 17.439], [7.627, 0.34, 21.301], [4.124, 8.117, 21.499], [6.818, 7.436, 18.409], [9.671, 6.732, 19.646], [7.925, 9.53, 17.312], [6.279, 5.798, 17.156], [0.624, 2.875, 21.494], [2.413, 1.932, 17.348], [10.202, 8.278, 16.762], [7.626, 8.117, 21.498], [9.372, 5.633, 23.258], [3.775, 10.18, 19.226], [9.425, 1.536, 19.679], [1.349, 6.015, 17.313], [5.875, 3.191, 23.311], [4.121, 5.59, 21.305], [0.813, 5.442, 19.291], [6.178, 7.555, 15.958], [7.622, 5.591, 21.303], [4.124, 2.868, 21.498], [5.873, 5.632, 23.261], [4.124, 4.339, 22.888], [9.376, 3.192, 23.314], [2.372, 1.756, 21.783], [5.625, 2.353, 19.613], [5.875, 8.442, 23.312], [7.625, 4.339, 22.886], [2.375, 5.634, 23.268], [9.01, 3.217, 15.938], [3.956, 9.916, 10.129], [4.744, 3.309, 12.225], [2.247, 4.041, 19.471], [4.82, 5.632, 18.709], [6.237, 8.008, 13.307], [1.196, 7.718, 15.039], [2.096, 10.412, 12.108], [9.47, 9.351, 19.37], [8.103, 6.888, 14.801], [1.018, 0.937, 13.522], [10.281, 4.929, 16.293], [2.253, 10.461, 17.736], [4.565, 1.007, 15.265], [2.802, 1.517, 15.274], [4.502, 6.935, 14.637], [5.892, 2.332, 17.729], [4.807, 0.531, 17.137], [7.374, 3.316, 14.662], [7.095, 10.244, 12.718], [4.387, 5.673, 16.309]]}, "run_times": ["melt and quench of 2 cells with the learned potential PET-MAD, 64 runs (165 atoms): 2,220 to 6,643 s each on 4 vCPUs (AMD EPYC, Intel Xeon).", "r²SCAN relaxation in VASP, 127 runs (165 atoms): 1,233 to 15,288 s each on 16 vCPUs (AMD EPYC, Intel Xeon).", "HSE06 single point in VASP, 4 runs (165 atoms): 1,239 to 1,842 s each on 16 vCPUs (AMD EPYC, Intel Xeon)."]}